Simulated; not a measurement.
{"formula": "Y5Mo2C7", "space_group": "Cmmm", "property": "optical response and colour of a metal", "method": {"name": "r²SCAN", "program": "dft", "known_error": "In our tests on 21 metals, its reflectance near 633 nm missed the measured one by 4 percentage points in the median, but by 19 to 28 in copper, TiN and AuAl₂, and in an earlier test by 38 in VN."}, "notes": ["The spectrum is that of independent particles, without local fields or spin–orbit coupling. The free electrons' damping isn't calculated, but taken as 0.1 eV. The transitions between bands are smeared by 0.1 eV, and their lifetimes, which would smooth peaks and dips, are left out.", "A reflectance is a flat surface's at normal incidence, and the colour is that of its mirror reflection in daylight. They and ε are means over polarisations. The film is free-standing and has that mean ε, and the sunlight is AM1.5G. The sphere is far smaller than the wavelength, and a value for a range is a mean over photon energy. The dip is the lowest clear local minimum from 390 to 750 nm, and its place is only rough.", "The lowest plasmon is taken as the first energy at which ε₁ rises through zero with an ε₂ under 2, or under 5 if that zero is sharp. The strongest peak of energy loss can lie far higher. Over 8 eV ε₁ often grazes zero, so the plasmon can be many eV wide, and another zero could have counted. Its energy hasn't been tested against measurement."], "structure": {"cell": {"a": 8.064, "b": 14.784, "c": 3.431}, "sites": [["Y", "2a", 0, 0, 0], ["Y", "8q", 0.2031, 0.3707, 0.5], ["Mo", "4i", 0, 0.2123, 0], ["C", "2b", 0.5, 0, 0], ["C", "4e", 0.25, 0.25, 0], ["C", "4g", 0.3331, 0, 0], ["C", "4j", 0, 0.125, 0.5]], "relaxed_in": "r²SCAN", "starting_structure": "a guess, made by putting other elements into another crystal's structure, and relaxing or resizing it with learned potentials"}, "values": {"unscreened_plasma_energy_of_free_electrons_eV": 2.4, "least_unscreened_plasma_energy_over_polarisations_eV": 1.34, "polarisation_of_plasmon_and_onset": "along a", "lowest_plasmon_eV": 15.14, "interband_onset_eV": null, "reflectance_percent": {"450 nm": 41, "550 nm": 43, "633 nm": 41, "650 nm": 40}, "permittivity_at_633_nm": {"ε1": 10, "ε2": 13}, "dip_in_reflectance": {"wavelength_nm": 700, "reflectance_percent": 39}, "interband_ε2": {"0.5 eV": 22, "0.75 eV": 15, "1 eV": 19, "1.25 eV": 16, "1.5 eV": 13, "2 eV": 13, "3 eV": 13, "5 eV": 6.7}, "colour_CIELAB": {"L*": 71, "a*": -2, "b*": 2, "C*": 3}, "sunlight_absorbed_by_an_opaque_piece_percent": 56, "daylight_through_a_10_nm_film_percent": 29, "width_of_hyperbolic_range_eV": 0.05, "absorption_of_a_small_sphere_in_water_um2_per_um3": {"400 to 700 nm": 13, "700 to 1350 nm": 6.2}, "mean_interband_ε2_from_800_to_2500_nm": 17}, "ground_state": {"method": "r²SCAN", "program": "dft", "energy_above_hull_meV_per_atom": 0, "magnetic_order": "none"}, "notes_on_the_results": {"notes": ["The free electrons' plasma energy is 2.40 eV (3.1 along a, 1.3 along b and 2.4 along c). The plasmon is given for light polarised along a, where the crystal conducts best. That polarisation's ε₁ first rises through zero at 0.80 eV, but with an ε₂ of 13 that is too damped to count as a plasmon. The lowest zero that is sharp, or has little loss, is the plasmon at 15.14 eV.", "Up to 8 eV, the mean ε₂ of the transitions between bands has a local peak of 16 at 2.3 eV. For light polarised along a, the ε₂ of the transitions between bands is already over 1 at 0.3 eV, the lowest energy that is looked at, so no onset is given. A clear window, in which it stays under 1 just above the plasmon, is looked for only where the plasmon lies under 5 eV.", "At 633 nm, depending on the polarisation, it reflects 44% along a, 42% along b and 37% along c, a contrast of 7 points.", "The absorption of a small sphere of it in water has no strong, clear peak between 0.5 and 5 eV, but rises to 59 μm² per μm³ by 5 eV. The sphere's plasmon needs ε₁ near −3.5 and a small ε₂.", "From 0.39 eV to 0.44 eV the crystal is hyperbolic: ε₁ is negative for one polarisation and positive for another, and in both larger in size than ε₂. The loss matters least at 0.40 eV, where ε is −56 + 53i along a, 17 + 16i along b and −9.2 + 33i along c. Its lower end is set by the positive ε₁, and just beyond it ε is 15 + 16i along b. Its upper end is set by the negative ε₁, and just beyond it ε is −43 + 43i along a."]}, "run_times": {"this_property": ["r²SCAN single point with independent-particle optics (14 atoms, 288 k-points, 144-point k-mesh for the optics, 155 bands, k·p interpolation between the k-points): 96 s on 4 vCPUs (AMD EPYC)."]}}